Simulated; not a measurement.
{"formula": "Ca2NiAsN", "space_group": "P4/mmm", "property": "electric field gradients and quadrupole couplings", "method": {"name": "r²SCAN", "program": "our DFT code", "known_error": "In our tests on 74 crystals, none a known magnet or with a U, 83 quadrupole couplings lay typically 10% from the measured ones, but small ones can be far off, and in four salts with nearly degenerate d orbitals Fe's Mössbauer splittings were mostly 1.6 to 3 times too large."}, "notes": ["The gradients are for atoms at rest. Vzz is the tensor's principal value of largest size. A coupling is the size of eQVzz/h, for the isotope's tabulated quadrupole moment Q (Stone, IAEA, INDC(NDS)-0833, 2021).", "The gradient at Ni is less sure than the known error says. In our repeats of gradients over 0.3 × 10²¹ V/m² that passed our other checks, our DFT code's and VASP's sizes differed by over a quarter at 17 of 48 sites of Ni and 12 of 44 of Ir, against 4% of all others."], "caution": "Some of these results are doubtful; see the notes after them.", "structure": {"cell": {"a": 5.108, "c": 3.487}, "sites": [["Ca", "2e", 0, 0.5, 0.5], ["Ni", "1a", 0, 0, 0], ["As", "1c", 0.5, 0.5, 0], ["N", "1b", 0, 0, 0.5]], "relaxed_in": "r²SCAN", "starting_structure": "a calculated one from the Alexandria database"}, "values": {"sites": {"Ca": {"Vzz_1e21_V_per_m2": -2.69, "asymmetry": 0.77, "isotope": "43Ca", "quadrupole_coupling_size_MHz": 2.66, "highest_NQR_line_MHz": 0.533}, "Ni": {"Vzz_1e21_V_per_m2": -2.78, "asymmetry": 0.0, "isotope": "61Ni", "quadrupole_coupling_size_MHz": 10.9, "highest_NQR_line_MHz": 5.44}, "As": {"Vzz_1e21_V_per_m2": 19.1, "asymmetry": 0.0, "Vzz_axis": "along c", "isotope": "75As", "quadrupole_coupling_size_MHz": 144, "highest_NQR_line_MHz": 71.9}, "N": {"Vzz_1e21_V_per_m2": -3.25, "asymmetry": 0.0, "isotope": "14N", "quadrupole_coupling_size_MHz": 1.61, "highest_NQR_line_MHz": 1.2}}}, "ground_state": {"method": "r²SCAN", "program": "our DFT code", "energy_above_hull_meV_per_atom": 73, "magnetic_order": "ferromagnetic", "kind_of_order_is_decided_in_this_method": false}, "notes_on_the_results": {"notes": ["The run for the nuclei lost most of the crystal's weak moments, so its values aren't those of the magnetic state.", "By Löwdin's projections, As's p orbital along the axis of Vzz holds 1.17 electrons, and the two across it 1.43 each on average. These counts move charge from anions to cations, so they compare only between sites with like neighbours, and to about 0.03 electron. In our tests such counts followed large changes of a gradient, but not always those of about 10%.", "At Ca, Ni and N, a coarser mesh of k-points may change the gradient by up to a quarter, or by 0.04 × 10²¹ V/m² where it is small.", "The remaining notes are on the crystal's structure and ground state.", "DFT often gives a metal weak moments that the real one lacks, so this one's may not be real."]}, "run_times": {"this_property": ["Our DFT code, r²SCAN single point with electric field gradients (5 atoms, 4,096 k-points, spin-polarised): 48 s on 16 vCPUs (Intel Xeon).", "Our DFT code, r²SCAN single point with electric field gradients (5 atoms, 1,944 k-points, spin-polarised): 80 s on 4 vCPUs (AMD EPYC).", "Our DFT code, r²SCAN single point (5 atoms, 980 k-points, spin-polarised): 67 s on 4 vCPUs (AMD EPYC).", "Together these used 23 vCPU-minutes."]}}